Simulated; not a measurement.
{"formula": "Y2ZnTe", "space_group": "Cmcm", "property": "orbital make-up of the electronic states", "method": {"name": "r²SCAN+rVV10, with Löwdin's projections of the states", "program": "our DFT code", "known_error": "In our tests on 61 crystals, our DFT code and VASP agreed within 0.05 eV on a centre and 1 point on a share nine times in ten, but another choice of orbitals often changes a share by 10 to 60% of itself, and typically moves a centre by 0.1 eV, or by 0.3 for an early metal's d and 0.7 for a metal's p."}, "notes": ["Our DFT code projects the states on free atoms' orbitals, made orthogonal by Löwdin's method, and our own script averages over energy, so counts and shares are approximate.", "A shell's centre is the mean energy of the middle 80% of its filled states, over all its element's atoms, and its marks are the means around their 10% and 90% points. Its count includes its share of the bonds, so a formally empty shell has one too.", "In our tests against measurement (in arXiv:1505.05245 and arXiv:2007.11150), r²SCAN put the d states of Zn and Cd 1.6 to 3.2 eV too high.", "Energies are from the Fermi level, and states are counted down to −17 eV. A shell may have gaps between its marks, so its centre is a mean and needn't be a level. Weight in a distant band can pull a mark far out, and the centre too.", "Densities of states are of both spins, and are converged to about 5%, except beside narrow peaks and in dips. Those at the Fermi level are averaged over about 0.1 eV, so beside a steep edge they take in its tail.", "The rest of the states lies in shells that aren't named, such as most elements' outer s, or in no orbital, as between the atoms. Most metals' empty p shells aren't projected on, so their neighbours' counts and shares take in part of that weight.", "The d shell of Y is wide enough to take in part of the neighbours' states, so its weight in the filled states and at the Fermi level can be too high.", "These states are calculated without spin–orbit coupling, which would split Te 5p."], "caution": "The crystal's structure or ground state is in some doubt; see the notes after the results.", "structure": {"cell": {"a": 4.184, "b": 23.555, "c": 4.263}, "sites": [["Y", "4c", 0, 0.063, 0.25], ["Y", "4c", 0, 0.3337, 0.25], ["Zn", "4c", 0, 0.4626, 0.25], ["Te", "4c", 0, 0.1955, 0.25]], "relaxed_in": "r²SCAN+rVV10", "starting_structure": "a calculated one from the Alexandria database"}, "values": {"filled_shells": {"Y 4d": {"electrons_per_atom": 2.3, "centre_eV": -2.05, "lower_mark_eV": -6.3, "upper_mark_eV": -0.2}, "Zn 3d": {"electrons_per_atom": 9.9, "centre_eV": -7.04, "lower_mark_eV": -7.2, "upper_mark_eV": -6.8}, "Te 5s": {"electrons_per_atom": 1.6, "centre_eV": -12.35, "lower_mark_eV": -12.9, "upper_mark_eV": -11.4}, "Te 5p": {"electrons_per_atom": 4.5, "centre_eV": -4.02, "lower_mark_eV": -5.4, "upper_mark_eV": -2.6}}, "states_at_the_fermi_level_per_eV_per_atom": 0.63, "mean_states_per_eV_per_atom_in_ranges_from_the_fermi_level": {"−1.5 to 0 eV": 0.58, "−0.3 to 0 eV": 0.65, "0 to 0.3 eV": 0.67, "0 to 1.5 eV": 0.66}, "shares_at_the_fermi_level_percent": {"Y 4d": 80, "Te 5p": 3, "Zn 3d": 1, "the rest": 16}, "states_at_the_fermi_level_per_eV_per_atom_of_its_element": {"Y 4d": 1.02, "Zn 3d": 0.017, "Te 5s": 0.007, "Te 5p": 0.081}}, "ground_state": {"method": "r²SCAN+rVV10", "program": "our DFT code", "energy_above_hull_meV_per_atom": 22, "magnetic_order": "ferromagnetic", "kind_of_order_is_decided_in_this_method": false}, "notes_on_the_results": {"notes": ["Within 1.5 eV of the Fermi level the density of states, per eV and atom and averaged over about 0.1 eV, is highest (0.90) at −0.55 eV. Within 1.5 eV of the Fermi level it is lowest (0.23) at the lower end of that range.", "The remaining notes are on the crystal's structure and ground state.", "The magnetic order is undecided, since the lowest states are too close to rank with confidence. DFT often gives a metal weak moments that the real one lacks, so this one's may not be real."]}, "run_times": {"this_property": ["Our DFT code, r²SCAN+rVV10 single point with density of states, 2 runs (8 atoms, 16×16×16 k-mesh for the density of states, spin-polarised): 2.0 min (648 k-points) and 3.4 min (13×13×13 k-mesh) on 16 vCPUs (AMD EPYC)."]}}